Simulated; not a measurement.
{"formula": "LaGdO2Te", "space_group": "I4mm", "property": "orbital make-up of the electronic states", "method": {"name": "r²SCAN, with Löwdin's projections of the states", "program": "our DFT code", "known_error": "In our tests on 61 crystals, our DFT code and VASP agreed within 0.05 eV on a centre and 1 point on a share nine times in ten, but another choice of orbitals often changes a share by 10 to 60% of itself, and typically moves a centre by 0.1 eV, or by 0.3 for an early metal's d and 0.7 for a metal's p."}, "notes": ["Our DFT code projects the states on free atoms' orbitals, made orthogonal by Löwdin's method, and our own script averages over energy, so counts and shares are approximate.", "A shell's centre is the mean energy of the middle 80% of its filled states, over all its element's atoms, and its marks are the means around their 10% and 90% points. Its count includes its share of the bonds, so a formally empty shell has one too.", "What a shell has below the lowest energy that is counted, as in the 2s bands of N, O and F, is left out, so its count can be short.", "r²SCAN puts Gd's filled 4f states about 3 eV too high, and its empty ones too low.", "Energies are from the valence-band top, and states are counted down to −12 eV, or −17 for Te 5s. A shell may have gaps between its marks, so its centre is a mean and needn't be a level. Weight in a distant band can pull a mark far out, and the centre too.", "The shares of the highest filled and the lowest empty state are means over any states that are degenerate with them. Those within 0.3 eV can differ, since a flatter band nearby can outweigh that state.", "The rest of the states lies in shells that aren't named, such as most elements' outer s, or in no orbital, as between the atoms. Most metals' empty p shells aren't projected on, so their neighbours' counts and shares take in part of that weight.", "The d shells of La and Gd are wide enough to take in part of the neighbours' states, so their weight in the filled states can be too high.", "The f shell of La is empty in the free atom, so its count is mixed in from other states, and its weight in the filled states depends much on the projection.", "r²SCAN puts the empty f levels of La too low, so their share of the lowest empty states can be too high.", "These states are calculated without spin–orbit coupling, which would split Gd 4f and Te 5p.", "The remaining notes are on the crystal's structure and ground state.", "The gap in r²SCAN is typically 20 to 30% too narrow, by our tests.", "With spin–orbit coupling a gap in r²SCAN is usually too narrow, so it needn't be nearer the real one than the gap without.", "r²SCAN can choose the wrong magnetic order, or give one to a crystal that really has none."], "structure": {"cell": {"a": 4.045, "c": 12.91}, "sites": [["La", "2a", 0, 0, 0], ["Gd", "2a", 0, 0, 0.3204], ["O", "4b", 0, 0.5, 0.4039], ["Te", "2a", 0, 0, 0.6625]], "relaxed_in": "r²SCAN", "starting_structure": "a calculated one from the Open Quantum Materials Database"}, "values": {"filled_shells": {"La 5d": {"electrons_per_atom": 1.4, "centre_eV": -3.57, "lower_mark_eV": -6.1, "upper_mark_eV": -1.3}, "La 4f": {"electrons_per_atom": 0.2, "centre_eV": -2.76, "lower_mark_eV": -4.3, "upper_mark_eV": -0.9}, "Gd 5d": {"electrons_per_atom": 1.4, "centre_eV": -3.58, "lower_mark_eV": -6.1, "upper_mark_eV": -1.5}, "Gd 4f": {"electrons_per_atom": 7.1, "centre_eV": -4.49, "lower_mark_eV": -4.7, "upper_mark_eV": -3.9}, "O 2p": {"electrons_per_atom": 4.7, "centre_eV": -3.59, "lower_mark_eV": -4.6, "upper_mark_eV": -2.3}, "Te 5s": {"electrons_per_atom": 1.7, "centre_eV": -10.13, "lower_mark_eV": -10.4, "upper_mark_eV": -9.4}, "Te 5p": {"electrons_per_atom": 4.7, "centre_eV": -1.61, "lower_mark_eV": -3.1, "upper_mark_eV": -0.4}}, "shares_within_0.3_eV_of_the_valence_band_top_percent": {"Te 5p": 81, "La 5d": 6, "Gd 5d": 5, "O 2p": 4, "La 4f": 2, "Gd 4f": 1, "the rest": 1}, "shares_within_0.3_eV_of_the_conduction_band_bottom_percent": {"Gd 5d": 36, "La 5d": 28, "Gd 4f": 8, "La 4f": 3, "O 2p": 3, "Te 5p": 1, "the rest": 20}, "shares_of_the_highest_filled_state_percent": {"Te 5p": 82, "La 5d": 5, "O 2p": 5, "Gd 5d": 4, "La 4f": 3, "Gd 4f": 1, "the rest": 1}, "shares_of_the_lowest_empty_state_percent": {"Gd 5d": 36, "La 5d": 23, "O 2p": 7, "Gd 4f": 5, "La 4f": 2, "Te 5s": 1, "the rest": 26}}, "ground_state": {"method": "r²SCAN", "program": "our DFT code", "energy_above_hull_meV_per_atom": 13, "magnetic_order": "antiferromagnetic"}, "run_times": {"this_property": ["Our DFT code, r²SCAN single point with density of states (10 atoms, 5×5×5 k-mesh, 1,210-point k-mesh for the density of states, spin-polarised): 93 s on 16 vCPUs (Intel Xeon)."]}}